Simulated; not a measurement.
{"material": "K(110) on Pt₂Si(101) (ThH₂ structure)", "family": "metal films on silicides and a germanide", "design": {"metal": "K(110)", "substrate": "Pt2Si(101)"}, "interface": "K(110) on Pt₂Si(101) (ThH₂ structure)", "metal_structure": "bcc", "model": "A clean film on a clean face, at 0 K. It is strained to a common cell with at least six of its atoms to a layer, and never to a smaller one or a multiple of that, even where the two lattices match, so it usually meets the face at many different sites. The work of adhesion is the work to part them, or twice the metal's surface energy if that is less. The contact angle follows from it by the Young–Dupré equation.", "method": "r²SCAN+rVV10 with PAW at 450 eV, in the DFT code. The learned potential PET-MAD searched for the face's reconstruction and the film's placing, and DFT relaxed the lowest that it found, with the ceramic's lower half held and the film's outer layers rigid. There is no dipole correction. Each material's crystal and surface energy, and an insulator's band edges, were calculated once beforehand, and aren't among this design's timed runs.", "check_against_measurements": {"summary": "No measurement of wetting was found for these crystals, so the values are unchecked. On insulating oxides and halides, the same method's changes were 0.73 J/m² off, against 0.84 for predicting none.", "properties": {}}, "known_limit": "The work to part is the strained film's, while the metal's surface energy is the unstrained one. The contact angle, the cap on the work of adhesion and any interface energy therefore mix the two, and may be biased where the strain changes the film's area by over 5%, as it does in this cell. The size of that bias wasn't calculated.", "caution": "Some of these results are doubtful; see the notes after them.", "work_of_adhesion_J_per_m2": 0.26, "work_to_part_J_per_m2": 1.4, "work_to_part_before_sides_relax_J_per_m2": 1.48, "work_to_part_by_PET_MAD_J_per_m2": 1.28, "given_back_as_sides_relax_J_per_m2": {"film": 0.07, "ceramic": 0.01}, "contact_angle_degrees": 0, "metal_surface_energy_J_per_m2": 0.13, "ceramic_surface_energy_mean_of_both_faces_J_per_m2": 1.71, "first_layer_above_highest_ceramic_atom_angstrom": 2.36, "first_layer_to_nearest_ceramic_atom": {"K–Pt": {"least_angstrom": 3.12, "mean_angstrom": 3.19, "film_atoms": 6, "film_atoms_near_the_least": 6, "near_means_within_angstrom": 0.35}, "K–Si": {"least_angstrom": 3.36, "mean_angstrom": 3.49, "film_atoms": 6, "film_atoms_near_the_least": 6, "near_means_within_angstrom": 0.35}}, "in_the_top_angstrom_of_a_cell_of_the_bare_face": "1 Pt and 1 Si", "area_angstrom2": 112.0, "film_principal_strains": [-0.0105, -0.0505], "angle_as_laid_between_film_shortest_in_plane_bond_and_face_shortest_repeat_degrees": 53.6, "k_mesh": [4, 2, 1], "crystals": ["Pt₂Si is indexed in I4/mmm, with a = 3.935 Å, c = 5.933 Å, as DFT relaxed it. It started from the Crystallography Open Database's entry 1539010, which PET-MAD relaxed first."], "structure_relaxed_by_PET_MAD": {"cell_angstrom": [[-6.231, 3.444, 0.0], [-7.613, -13.775, 0.0], [0.0, 0.0, 32.97]], "elements": ["Pt", "Pt", "Pt", "Pt", "Pt", "Pt", "Pt", "Pt", "Si", "Si", "Si", "Si", "Si", "Si", "Si", "Si", "Pt", "Pt", "Pt", "Pt", "Pt", "Pt", "Pt", "Pt", "Pt", "Pt", "Pt", "Pt", "Pt", "Pt", "Pt", "Pt", "Si", "Si", "Si", "Si", "Si", "Si", "Si", "Si", "Pt", "Pt", "Pt", "Pt", "Pt", "Pt", "Pt", "Pt", "Pt", "Pt", "Pt", "Pt", "Pt", "Pt", "Pt", "Pt", "Si", "Si", "Si", "Si", "Si", "Si", "Si", "Si", "Pt", "Pt", "Pt", "Pt", "Pt", "Pt", "Pt", "Pt", "K", "K", "K", "K", "K", "K", "K", "K", "K", "K", "K", "K", "K", "K", "K", "K", "K", "K", "K", "K", "K", "K", "K", "K"], "positions_angstrom": [[-6.375, -7.718, 5.5], [-10.442, -7.718, 5.5], [-4.472, -4.274, 5.5], [-8.539, -4.274, 5.5], [-2.569, -0.83, 5.5], [-6.636, -0.83, 5.5], [-8.278, -11.161, 5.5], [-4.732, 2.613, 5.5], [-8.378, -8.858, 6.004], [-12.445, -8.858, 6.004], [-6.475, -5.414, 6.004], [-10.542, -5.414, 6.004], [-4.572, -1.97, 6.004], [-8.638, -1.97, 6.004], [-2.668, 1.473, 6.004], [-6.735, 1.473, 6.004], [-6.277, -10.019, 6.941], [-10.344, -10.019, 6.941], [-4.374, -6.575, 6.941], [-8.441, -6.575, 6.941], [-2.471, -3.131, 6.941], [-6.538, -3.131, 6.941], [-0.567, 0.312, 6.941], [-4.634, 0.312, 6.941], [-8.31, -8.895, 8.523], [-12.377, -8.895, 8.523], [-6.407, -5.451, 8.523], [-10.474, -5.451, 8.523], [-4.504, -2.007, 8.523], [-8.571, -2.007, 8.523], [-2.601, 1.436, 8.523], [-6.668, 1.436, 8.523], [-6.231, -10.043, 9.353], [-10.298, -10.043, 9.353], [-4.328, -6.599, 9.353], [-8.394, -6.599, 9.353], [-2.424, -3.156, 9.353], [-6.491, -3.156, 9.353], [-0.521, 0.288, 9.353], [-4.588, 0.288, 9.353], [-6.335, -7.737, 10.203], [-10.401, -7.739, 10.199], [-4.43, -4.295, 10.199], [-8.499, -4.295, 10.203], [-2.517, -0.858, 10.177], [-6.591, -0.855, 10.188], [-8.231, -11.182, 10.188], [-4.68, 2.587, 10.177], [-6.228, -10.044, 11.779], [-10.275, -10.054, 11.766], [-4.328, -6.597, 11.785], [-8.396, -6.6, 11.785], [-2.402, -3.168, 11.765], [-6.487, -3.157, 11.778], [-0.487, 0.276, 11.749], [-4.56, 0.266, 11.749], [-6.303, -7.759, 12.8], [-10.358, -7.763, 12.783], [-4.385, -4.315, 12.78], [-8.462, -4.308, 12.798], [-2.44, -0.896, 12.701], [-6.53, -0.875, 12.75], [-8.182, -11.219, 12.752], [-4.607, 2.545, 12.705], [-8.309, -8.918, 13.266], [-12.35, -8.929, 13.229], [-6.401, -5.446, 13.273], [-10.474, -5.456, 13.273], [-4.458, -2.012, 13.229], [-8.549, -1.996, 13.26], [-2.557, 1.393, 13.209], [-6.607, 1.424, 13.215], [-16.067, -12.587, 15.746], [-20.262, -13.111, 15.657], [-18.166, -16.779, 15.648], [-22.351, -16.999, 15.65], [-20.322, -20.624, 15.655], [-17.088, -7.18, 15.713], [-13.678, -10.058, 19.696], [-18.079, -10.639, 19.779], [-16.214, -14.744, 19.897], [-20.547, -15.284, 19.917], [-18.691, -19.263, 19.912], [-23.057, -19.771, 19.919], [-14.936, -12.374, 23.722], [-19.321, -12.948, 23.722], [-17.474, -16.965, 23.722], [-21.858, -17.539, 23.722], [-20.012, -21.557, 23.722], [-16.783, -8.356, 23.722], [-13.668, -10.078, 27.47], [-18.052, -10.652, 27.47], [-16.205, -14.67, 27.47], [-20.589, -15.243, 27.47], [-18.743, -19.261, 27.47], [-23.127, -19.835, 27.47]]}, "structure_relaxed_by_DFT": {"cell_angstrom": [[-6.231, 3.444, 0.0], [-7.613, -13.775, 0.0], [0.0, 0.0, 32.97]], "elements": ["Pt", "Pt", "Pt", "Pt", "Pt", "Pt", "Pt", "Pt", "Si", "Si", "Si", "Si", "Si", "Si", "Si", "Si", "Pt", "Pt", "Pt", "Pt", "Pt", "Pt", "Pt", "Pt", "Pt", "Pt", "Pt", "Pt", "Pt", "Pt", "Pt", "Pt", "Si", "Si", "Si", "Si", "Si", "Si", "Si", "Si", "Pt", "Pt", "Pt", "Pt", "Pt", "Pt", "Pt", "Pt", "Pt", "Pt", "Pt", "Pt", "Pt", "Pt", "Pt", "Pt", "Si", "Si", "Si", "Si", "Si", "Si", "Si", "Si", "Pt", "Pt", "Pt", "Pt", "Pt", "Pt", "Pt", "Pt", "K", "K", "K", "K", "K", "K", "K", "K", "K", "K", "K", "K", "K", "K", "K", "K", "K", "K", "K", "K", "K", "K", "K", "K"], "positions_angstrom": [[-6.375, -7.718, 5.5], [-10.442, -7.718, 5.5], [-4.472, -4.274, 5.5], [-8.539, -4.274, 5.5], [-2.569, -0.83, 5.5], [-6.636, -0.83, 5.5], [-8.278, -11.161, 5.5], [-4.732, 2.613, 5.5], [-8.378, -8.858, 6.004], [-12.445, -8.858, 6.004], [-6.475, -5.414, 6.004], [-10.542, -5.414, 6.004], [-4.572, -1.97, 6.004], [-8.638, -1.97, 6.004], [-2.668, 1.473, 6.004], [-6.735, 1.473, 6.004], [-6.277, -10.019, 6.941], [-10.344, -10.019, 6.941], [-4.374, -6.575, 6.941], [-8.441, -6.575, 6.941], [-2.471, -3.131, 6.941], [-6.538, -3.131, 6.941], [-0.567, 0.312, 6.941], [-4.634, 0.312, 6.941], [-8.31, -8.895, 8.523], [-12.377, -8.895, 8.523], [-6.407, -5.451, 8.523], [-10.474, -5.451, 8.523], [-4.504, -2.007, 8.523], [-8.571, -2.007, 8.523], [-2.601, 1.436, 8.523], [-6.668, 1.436, 8.523], [-6.231, -10.043, 9.353], [-10.298, -10.043, 9.353], [-4.328, -6.599, 9.353], [-8.394, -6.599, 9.353], [-2.424, -3.156, 9.353], [-6.491, -3.156, 9.353], [-0.521, 0.288, 9.353], [-4.588, 0.288, 9.353], [-6.325, -7.742, 10.208], [-10.392, -7.744, 10.205], [-4.423, -4.301, 10.204], [-8.491, -4.301, 10.208], [-2.514, -0.862, 10.173], [-6.585, -0.861, 10.188], [-8.224, -11.185, 10.189], [-4.676, 2.586, 10.176], [-6.222, -10.048, 11.774], [-10.267, -10.057, 11.764], [-4.317, -6.602, 11.781], [-8.388, -6.609, 11.782], [-2.4, -3.178, 11.761], [-6.483, -3.163, 11.774], [-0.487, 0.274, 11.748], [-4.558, 0.264, 11.748], [-6.296, -7.764, 12.764], [-10.351, -7.767, 12.757], [-4.381, -4.324, 12.754], [-8.457, -4.316, 12.763], [-2.446, -0.9, 12.657], [-6.534, -0.887, 12.715], [-8.178, -11.215, 12.717], [-4.606, 2.544, 12.665], [-8.298, -8.921, 13.255], [-12.347, -8.933, 13.192], [-6.391, -5.454, 13.249], [-10.463, -5.463, 13.25], [-4.455, -2.015, 13.195], [-8.541, -2.005, 13.25], [-2.554, 1.39, 13.177], [-6.608, 1.42, 13.168], [-16.046, -12.713, 15.667], [-20.241, -13.209, 15.589], [-18.149, -16.842, 15.59], [-22.29, -16.981, 15.591], [-20.241, -20.591, 15.584], [-16.988, -7.127, 15.648], [-13.694, -10.019, 19.662], [-18.105, -10.638, 19.705], [-16.244, -14.741, 19.861], [-20.58, -15.27, 19.835], [-18.711, -19.249, 19.842], [-23.082, -19.753, 19.882], [-14.933, -12.374, 23.718], [-19.318, -12.948, 23.718], [-17.471, -16.966, 23.718], [-21.855, -17.54, 23.718], [-20.009, -21.557, 23.718], [-16.78, -8.357, 23.718], [-13.664, -10.078, 27.467], [-18.049, -10.652, 27.467], [-16.202, -14.67, 27.467], [-20.586, -15.244, 27.467], [-18.74, -19.262, 27.467], [-23.124, -19.835, 27.467]]}, "work_of_adhesion_is_capped": "The calculated work to part is larger than the metal's own work of cohesion, so the work of adhesion is the latter. The work to part is the interface's, and a margin of under about 0.1 J/m² doesn't settle which would break first.", "notes_on_the_results": {"warnings": ["The first layer's atoms have moved sideways against one another by 0.7 Å in rms, so that layer has turned or rearranged under the rest of the film, and the results are for that structure. In PET-MAD this placing takes 1.28 J/m² to part, against a median of 1.28 for all 16."]}, "run_times": ["search of a film's placings with PET-MAD (96 atoms): 70 s on 16 vCPUs (AMD EPYC).", "r²SCAN+rVV10 relaxation of a slab, 5 runs (24 to 96 atoms): 32 to 220 s each on 16 vCPUs (AMD EPYC, Intel Xeon)."]}